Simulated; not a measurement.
{"formula": "Ba7Cr(BO3)6", "space_group": "P-1", "property": "refractive index and optical absorption", "method": {"name": "r²SCAN+U by independent particles, moved to HSE06's gap, without excitons, local fields, phonons or spin–orbit coupling", "program": "dft", "known_error": "We have no test on magnets, and in our tests on 54 other crystals with direct gaps over 1.2 eV, it missed the refractive index measured below the gap by 3% on average."}, "notes": ["The onsets share the error of HSE06's gap. In our tests on 44 magnetic insulators of 3d metals, HSE06 missed the measured gap, mostly an edge of absorption, by 0.7 eV on average, and was usually too wide.", "Coordinates of k are in the reciprocal axes of the conventional cell.", "The remaining notes are on the crystal's structure and ground state.", "The crystal's structure is within 0.1 Å of space group R-3.", "r²SCAN+U can choose the wrong magnetic order, or give one to a crystal that really has none.", "With a U, an order of the d orbitals can distort a crystal far more than it really does."], "caution": "Some of these results are doubtful; see the notes after them.", "structure": {"cell": {"a": 8.132, "b": 8.139, "c": 8.207, "alpha": 106.04, "beta": 105.63, "gamma": 105.66}, "sites": [["Ba", "1a", 0, 0, 0], ["Ba", "2i", 0.1707, 0.6593, 0.2667], ["Ba", "2i", 0.2681, 0.172, 0.6627], ["Ba", "2i", 0.3399, 0.729, 0.8281], ["Cr", "1h", 0.5, 0.5, 0.5], ["B", "2i", 0.0664, 0.314, 0.3851], ["B", "2i", 0.3138, 0.3842, 0.0657], ["B", "2i", 0.3817, 0.067, 0.3129], ["O", "2i", 0.002, 0.3106, 0.2119], ["O", "2i", 0.0432, 0.7774, 0.5426], ["O", "2i", 0.2077, 0.0022, 0.3106], ["O", "2i", 0.218, 0.4535, 0.9551], ["O", "2i", 0.2526, 0.4248, 0.4998], ["O", "2i", 0.3105, 0.2086, 0.0009], ["O", "2i", 0.4255, 0.5005, 0.2481], ["O", "2i", 0.4562, 0.96, 0.2212], ["O", "2i", 0.4928, 0.2533, 0.4274]], "relaxed_in": "r²SCAN+U (U = 1 eV on Cr)", "starting_structure": "a guess, made by putting other elements into another crystal's structure, and relaxing or resizing it with learned potentials"}, "values": {"refractive_index_at_long_wavelengths": 1.85, "electronic_permittivity": 3.44, "refractive_index_at_589_nm": 2.06, "refractive_index_at_589_nm_by_polarisation": {"at 51° from a": 1.81, "at 30° from c": 1.81, "at 15° from b": 2.43}, "birefringence_at_long_wavelengths": 0.159, "birefringence_at_589_nm": 0.618, "abbe_number": null, "onset_of_direct_absorption_at_1_per_μm_eV": 1.87, "onset_above_band_gap_eV": 0.01, "onset_of_direct_absorption_at_10_per_μm_eV": 2.12, "direct_absorption_at_589_nm_per_μm": 9.1, "efficiency_of_an_ideal_solar_cell_0.5_μm_thick_by_direct_absorption_percent": 23.7}, "ground_state": {"method": "r²SCAN+U", "program": "dft", "energy_above_hull_meV_per_atom": 19, "magnetic_order": "ferromagnetic", "kind_of_order_is_decided_in_this_method": false}, "notes_on_the_results": {"notes": ["Every transition is moved up by 1.25 eV, which makes the least direct gap 1.87 eV, as in HSE06. That is also its band gap, to within 0.02 eV.", "The transition across r²SCAN+U's least direct gap, at a point near k = (0.24, 0.21, −0.27), is weak: its Kane energy 2|p|²/m is 0.02 eV, as a mean over polarisations. No transition at that point up to 3.0 eV higher has a mean Kane energy of 1 eV.", "Some polarisation reaches 1 per μm at 1.87 eV, and at 2.72 eV all of them do, a spread of 0.85 eV. The first polarisation lies nearly perpendicular to the ac plane and the last at 31° from c, 81° apart. In between, the strongest absorption falls back to 1.8 per μm, at 2.68 eV.", "Up to 9 eV, the mean ε₂, smoothed by 0.1 eV, has peaks of 1.4 at 2.1 eV, 0.48 at 3.0 eV, 0.73 at 4.9 eV and 1.4 at 5.8 eV.", "Light of 589 nm lies above the direct gap, so the index there is the real part of a complex one, which we haven't tested and which can change fast with the wavelength. The mean index doesn't rise from 656 nm to 486, where it is 2.19 and 1.75, so it has no Abbe number.", "The mean indices, the absorption, its onsets and the efficiency are from n and k averaged over the three principal polarisations, whose permittivities are the eigenvalues of the complex tensor. The electronic permittivity is the mean of those eigenvalues in the static limit, and so needn't be the mean index squared. At 589 nm the three polarisations have indices of 1.79, 1.95 and 2.43, and coefficients 4πk/λ of 0.55, 2.2 and 24 per μm. The principal polarisations aren't all linear here, so their indices differ from those of linear ones, which give the birefringence. The onsets that are given for single polarisations are for linear ones, which needn't be these. Where the polarisations differ much, a real film or powder can be far from their mean, depending on its grains' size and orientation.", "Sunlight (AM1.5G) offers 18.2 mA/cm² above the band gap of 1.85 eV, of which a film 500 nm thick on a mirror, with no reflection at its front, absorbs 16.6. With only the radiative loss of a perfect absorber with that gap, a film's efficiency would be 23.7%. That is as uncertain as the absorption near the edge.", "The shift exceeds the gap that it corrects, so the strength of the absorption near the edge is uncertain. Where that absorption is strong, the index is uncertain too, even at long wavelengths. In a magnet one shift for all transitions is crude, and those within an ion's own shell, which colour many such crystals, are missing.", "The remaining notes are on the crystal's structure and ground state.", "The crystal's relaxation began in space group R-3 with 32 atoms in the primitive cell, and didn't keep that symmetry.", "The magnetic order is undecided, since the lowest states are too close to rank with confidence. The spins lie 8.1 Å or more apart and hardly couple, so they would be paramagnetic at all but the lowest temperatures.", "In our tests on oxides of tetravalent or pentavalent Cr, so narrow a gap in r²SCAN with a U was typically a quarter of HSE06's. So it may be several times too narrow, though the only one that we could set against measurement was too wide."]}, "run_times": {"this_property": ["HSE06 single point with band energies (32 atoms, 3×3×3 k-mesh, bands at 11 k-points, spin-polarised): 2.9 min on 32 vCPUs (Intel Xeon).", "r²SCAN+U single point with independent-particle optics (32 atoms, 96 k-points, 245 bands, k·p interpolation between the k-points, spin-polarised): 2.8 min on 16 vCPUs (AMD EPYC).", "r²SCAN+U single point with independent-particle optics (32 atoms, 96 k-points, 1 k-point for the optics, 82 empty bands, spin-polarised): 1.7 min on 16 vCPUs (AMD EPYC).", "Together these used 2.7 vCPU-hours."]}}